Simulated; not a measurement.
{"film": "amorphous InGaZnO₄", "defect": "an oxygen vacancy", "method": "Plane-wave PAW DFT in VASP 6.6.1, with the potentials In_d, Ga_d_GW, Zn, O and H, at 450 eV, in a periodic amorphous cell of about 72 metal atoms, made self-consistent at the one k-point (¼, ¼, ¼). Each run begins with a rough one in PBEsol, which in a charged cell gives a BRMIX warning, as it starts from neutral atoms. Every run is a single point at a structure that r²SCAN relaxed in our DFT code, in a cell that a learned potential had quenched. A defect's structure is a minimum from a search about one site. It needn't be the lowest there, nor its charge the stable one. The cell has one defect for about 100 O, and a uniform background cancels any charge. Its O are matched to the perfect film's by the least movement, which also names any vacant site, and a distance from the defect is from the nearest of that site and its H. r²SCAN and LAK are meta-GGAs, and HSE06 is a screened hybrid. A quadrupole coupling, as NMR sees it, is C_Q = eQV_zz/h, where V_zz is the largest principal value in size of the electric field gradient at the nucleus, with the atoms at rest and no spin. η is that tensor's asymmetry, from 0 to 1, and near 1 the sign of C_Q means little. Q is 2.85783 for ²H, −25.58 for ¹⁷O, 772 for ¹¹⁵In, 107 for ⁷¹Ga and 122 for ⁶⁷Zn, in mb (Pyykkö, Mol. Phys. 116, 1328, 2018), the last good to 8%. The cores are frozen, so their polarisation is left out. The atoms described are any H, any hydroxyl's O, the nearest metal to any H on metal and, where electrons are trapped, the nearby metal or pair of metals whose spheres gain most s electrons in r²SCAN. Beside an H, those must also match the metals that hold the electrons in our DFT code. If that leaves no O or no metal, the most changed one is added, which is that within 4 Å whose 1s level the defect moves most, up or down. In, Ga and Zn count as bonded to O within 2.65, 2.35 and 2.5 Å, and to H within 2.45, 2.2 and 2.25, and H to O within 1.3.", "film's_making": "The film is modelled by 8 cubic, periodic and stoichiometric cells of 168 atoms, with no surface and no hydrogen of their own. A learned potential cooled each from a melt, at 10 K/ps from 1,900 to 700 K, at no pressure. r²SCAN relaxed the cells to zero pressure, though a cube keeps a shear stress of about 1 GPa, and aged them: it put a vacancy (neutral, and +2) or a proton at each O, or a hydride beside each metal atom, relaxed, undid that and relaxed again, and kept any form that was over 0.04 eV lower with no O–O or metal–metal bond. A wider search can still find lower ones. A sputtered or ALD film isn't made so, and its structure may differ.", "known_errors": "Against PySCF's r²SCAN with all electrons in 11 small molecules, the gradients at In, Ga and Zn were on average 10 to 12% too small with the usual potentials, and 2 to 4% with semicore ones, which free the next s and p shells. With either they were about 4% too small at O, and 3% too large at H. In four cells of amorphous InGaZnO₄, semicore potentials raised In's by 10%, Ga's by 9% and Zn's by 4%. No value here is corrected for that. In five defects' cells with the usual potentials, a cutoff of 600 eV or four k-points moved an element's in r²SCAN by under 1% on average. No larger cell was tried, and no second code has repeated a film.", "lab_check": "Against seven measured couplings of Zn, Ga and O in crystalline oxides and hydroxides, r²SCAN's median miss was 20%, which misses our bar of 15%, LAK's 20% and HSE06's 18%. r²SCAN's were 20 to 26% too small at three Ga, 43% at the one Zn, and up to 17% too large at three O. With semicore potentials, which we tried afterwards, its median miss was 18%. We found none at In or H, or in a film.", "series": "Quadrupole couplings: oxygen vacancies in amorphous InGaZnO₄", "cell": {"name": "cell 6, site 132, from a later search", "atoms_with_no_defect": "In24 Ga24 Zn24 O96", "side_Å": 12.75, "film's_density_g/cm³": 5.84}, "charge": "+2", "metals_about_the_vacant_site_in_the_perfect_film": "Ga2Zn", "atoms_within_4_Å_of_the_defect_or_described_below,_by_their_numbers_in_this_cell,_xyz_in_Å": "the vacant site: 0.00 0.00 0.00; Zn 51: -1.43 0.53 1.51; O 112: 0.92 -0.80 2.06; Ga 45: 2.25 -0.29 0.88; O 117: 0.66 -0.05 -2.51; O 123: -0.65 2.22 1.47; O 150: 2.47 1.28 -0.07; O 125: -0.96 -2.27 -1.44; Zn 71: 0.63 -2.76 -0.39; Ga 41: -1.02 -0.87 -2.59; O 75: 2.30 -1.78 -0.27; O 80: -2.38 -1.22 1.43; In 2: 1.45 1.87 -2.00; Zn 63: 2.27 -1.20 -2.18; O 133: -2.33 0.36 -2.42; O 77: -3.30 1.17 0.72; O 111: -0.13 3.13 -1.79; O 72: -0.56 -3.44 1.07; In 13: -2.56 -2.83 -0.01; O 99: -1.17 0.59 3.69; In 17: -0.66 3.87 0.09; Ga 27: 0.57 -0.23 3.92", "nuclei": [{"nucleus": "¹⁷O of atom 112", "is": "the most changed O within 4 Å", "neighbours_(and_how_many_O_each_metal_has)": "Ga at 1.85 Å (4 O), Ga at 1.98 Å (5 O), In at 2.25 Å (5 O)", "from_the_defect_Å": 2.39, "in_the_perfect_film": "Ga at 1.86 Å (5 O), Ga at 1.89 Å (5 O), In at 2.16 Å (5 O)", "moved_from_there_Å": 0.33, "in_the_perfect_film_in_r²SCAN": {"C_Q_MHz": 5.72, "η": 0.48}, "C_Q_MHz": {"r²SCAN": -3.74, "LAK": -3.56, "HSE06": -3.91}, "η": {"r²SCAN": 0.73, "LAK": 0.69, "HSE06": 0.76}}, {"nucleus": "⁶⁷Zn of atom 51", "is": "the most changed metal within 4 Å", "neighbours": "O at 1.86, 1.99, 2.13 and 2.20 Å; nearest metal Ga at 2.91 Å", "from_the_defect_Å": 2.14, "in_the_perfect_film": "O at 1.91, 1.95, 2.14, 2.15 and 2.34 Å; nearest metal Ga at 3.02 Å", "moved_from_there_Å": 0.21, "in_the_perfect_film_in_r²SCAN": {"C_Q_MHz": 28.9, "η": 0.53}, "C_Q_MHz": {"r²SCAN": -37.8, "LAK": -38.0, "HSE06": -39.9}, "η": {"r²SCAN": 0.72, "LAK": 0.73, "HSE06": 0.67}}], "other_atoms_within_4_Å": {"columns": "the atom (and its neighbours), its distance from the defect in Å, C_Q in MHz in the perfect film in r²SCAN, the same here in r²SCAN, LAK and HSE06, and η here in r²SCAN", "rows": ["Ga 45 (4 O, was 5 O) 2.43 -21.9 -17.4 -17.5 -18.2 0.17", "O 117 (In2GaZn) 2.59 1.40 -2.20 -2.02 -2.34 0.13", "O 123 (In2Zn) 2.74 5.43 5.66 5.29 5.87 0.19", "O 150 (In2Ga2) 2.78 -3.30 -3.52 -3.31 -3.70 0.91", "O 125 (In2GaZn) 2.85 2.77 3.05 2.77 3.25 0.54", "Zn 71 (4 O) 2.86 -13.8 -14.7 -15.1 -15.6 0.39", "Ga 41 (4 O) 2.92 12.6 18.2 18.3 19.1 0.89", "O 75 (GaZn3) 2.92 -1.01 -1.53 -1.45 -1.60 0.51", "O 80 (In2GaZn) 3.03 -3.05 -2.76 -2.55 -2.92 0.78", "In 2 (6 O) 3.10 157 154 151 163 0.08", "Zn 63 (4 O) 3.36 -18.0 -17.0 -17.3 -17.9 0.74", "O 133 (InGa2) 3.38 5.42 5.51 5.10 5.74 0.42", "O 77 (InGa2Zn) 3.58 -2.36 -2.08 -1.94 -2.21 0.40", "O 111 (In2Zn) 3.61 3.94 3.89 3.57 4.09 0.55", "O 72 (In3Zn) 3.64 -2.98 -3.16 -2.94 -3.36 0.32", "In 13 (6 O) 3.82 -203 -155 -154 -161 0.53", "O 99 (In3GaZn) 3.91 1.03 0.76 0.75 0.75 0.42", "In 17 (6 O) 3.92 175 171 168 177 0.79", "Ga 27 (5 O) 3.97 21.8 -22.8 -23.0 -23.9 0.62"]}, "run_times": ["r²SCAN ground state, with core levels and field gradients, in VASP, 2 runs (167 to 168 atoms): 497 to 556 s each on 16 vCPUs (Intel Xeon).", "LAK ground state, with core levels and field gradients, in VASP (167 atoms): 1,003 s on 16 vCPUs (Intel Xeon).", "HSE06 ground state, with core levels and field gradients, in VASP (167 atoms): 2,695 s on 16 vCPUs (Intel Xeon)."]}